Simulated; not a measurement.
{"formula": "Zn3BeTe4", "space_group": "P-43m", "property": "point defect", "of": {"defect": "Cr on Zn's site"}, "method": {"name": "r²SCAN+rVV10 supercell at one k-point, searched from several starting structures in PBEsol, corrected for its size, and set against HSE06's band edges", "program": "VASP 6.6.1, with our DFT code for the band edges and the permittivity, and pydefect 0.10.1 for the correction", "known_error": "Twenty-nine levels of Ti to Cu, nearly all in tetrahedral semiconductors, were 0.2 eV from measured ones on average, but both in gaps of over 3.5 eV were 0.8 too high; formation energies were 0.5 eV off for Schottky and Frenkel pairs, nearly all in halides, and a like calculation of neutral oxygen vacancies was 0.8 eV off."}, "notes": ["Charges from +4 to −2 were calculated, in a supercell of 48 atoms whose images lie 10.3 Å apart. There, at one mean-value k-point, away from Γ, VASP relaxed 35 defect structures with PBEsol, and then, with r²SCAN+rVV10, the best at each charge that the defect held. A relaxation stops, often at its first step in the second functional, once it is predicted to gain under 4 meV more in the first or 8 meV in the second, and that gain is counted. One that runs out of steps may have up to 50 meV left. The size correction (after Kumagai and Oba) uses a static permittivity of 9.8.", "Where Cr has a partly filled d or f shell, its levels are less sure, since r²SCAN misplaces such a shell.", "The remaining notes are on the crystal's structure and ground state.", "The gap in r²SCAN+rVV10 is typically 20 to 30% too narrow, by our tests.", "With spin–orbit coupling a gap in r²SCAN+rVV10 is usually too narrow, so it needn't be nearer the real one than the gap without."], "caution": "Some of these results are doubtful; see the notes after them.", "structure": {"cell": {"a": 5.972}, "sites": [["Zn", "3c", 0, 0.5, 0.5], ["Be", "1a", 0, 0, 0], ["Te", "4e", 0.2393, 0.2393, 0.2393]], "relaxed_in": "r²SCAN+rVV10", "starting_structure": "a calculated one, made by putting other elements into a structure from the Materials Project or the Crystallography Open Database and relaxing it with the learned potential PET-OMat"}, "values": {"host_band_gap_eV": 2.78, "stable_charges": [1, 0, -1], "transition_levels": [{"charges": "+1/0", "above_valence_band_eV": 0.19, "below_conduction_band_eV": 2.59}, {"charges": "0/-1", "above_valence_band_eV": 1.35, "below_conduction_band_eV": 1.43}], "formation_energy_with_fermi_level_at_valence_band_top_eV": {"+2": 1.18, "+1": 0.77, "0": 0.96, "-1": 2.31}, "formation_energy_with_fermi_level_in_mid_gap_eV": 0.92, "growth_for_these_energies": {"favours_the_defect": "most", "chemical_potentials_from_elements_at_0_K_eV": {"Cr": -0.23, "Zn": -0.44}, "in_equilibrium_with": ["the phases into which the crystal would decompose, in its place", "solid BeTe from the Materials Project", "solid ZnTe from the Materials Project", "solid CrBe₂ from our own calculations", "solid Cr₃Te₄ from the Materials Project"]}, "unpaired_electrons": {"+1": 3, "0": 4, "-1": 5}, "capture_of_a_carrier": {"charge_before": 0, "captures": "electron", "zero_phonon_line_eV": 1.43, "relaxation_energy_eV": 0.14, "mean_phonon_energy_meV": 26, "huang_rhys_factor": 5.3, "classical_barrier_to_nonradiative_capture_eV": 3.07, "emission_peak_if_radiative_eV": 1.29, "emission_width_at_300_K_eV": 0.21}}, "ground_state": {"method": "r²SCAN+rVV10", "program": "our DFT code", "energy_above_hull_meV_per_atom": 12, "magnetic_order": "none"}, "notes_on_the_results": {"notes": ["Aligned by the mean electrostatic potential, HSE06's valence-band top lies 0.26 eV below r²SCAN+rVV10's, and its conduction-band bottom 0.24 eV above r²SCAN+rVV10's, whose gap is 2.28 eV with the supercell's settings. These values leave out spin–orbit coupling, which narrows the ground state's gap by 0.28 eV. Unless it is said below, a deep level stays put while those edges move, so its depth changes by that edge's shift.", "At a charge of +1, with three unpaired electrons and 85% of the atoms' spin on one Cr, it has 4 Te at 2.63 to 2.68 Å, where Zn had 4 Te at 2.63 Å. At a charge of 0, with four unpaired electrons and 93% of the atoms' spin on one Cr, it has 4 Te at 2.69 Å, where Zn had 4 Te at 2.63 Å. At a charge of −1, with five unpaired electrons and 93% of the atoms' spin on one Cr, it has 4 Te at 2.70 Å, where Zn had 4 Te at 2.63 Å.", "These energies put the crystal 12 meV per atom above its competing phases of other formulas, which is within the functional's error, so it is taken as level with them, which narrows the chemical potentials' range or fixes them.", "At a charge of 0 the defect can capture an electron from the conduction-band bottom, which frees 1.43 eV. The atoms then move, by 2.4 amu^½ Å in mass-weighted distance, and give 0.14 eV to phonons, so the emission peaks at 1.29 eV. Of that relaxation, 0.05 eV is the correction for the cell's size, mostly for the ions' polarisation beyond it. The motion and its forces are only those within the cell. By the forces that set off that motion, the phonons' mean energy is 26 meV, and so the Huang–Rhys factor is 5.3. That makes the band 0.14 eV wide at half its height in the cold, and 0.21 eV at 300 K. The two states' parabolas cross 3.1 eV up, which is the classical barrier to capture without light. Any error in HSE06's gap passes into these energies. Stiff modes rule the phonons' mean energy, so the Huang–Rhys factor is a lower bound. This isn't the light of a transition within Cr's own d or f shells, which wasn't calculated. In our tests in GaN, this method's emission peaks were 0.15 to 0.9 eV too low.", "With the Fermi level at the valence-band top, the formation energy is 4.31 eV at a charge of +4. By these runs that charge is never stable, and in a larger cell the defect may not keep it.", "With the Fermi level less than 0.47 eV below the conduction-band bottom its energy is below zero, so it would form until it had pushed the Fermi level back.", "At a charge of +2, where it isn't stable, the last carriers may be the band's own, which only so small a cell holds near the defect. The level (+1/0) lies inside r²SCAN's own valence band, and would leave the gap if it moved with that edge to HSE06's. Only the nearest neighbours are listed, so longer bonds may be left out. HSE06 often makes so wide a gap too narrow, by a few tenths of an eV or, in the widest, by over 2 eV, so levels may lie further from one edge or both than is given, and one just inside the true gap may be missed. The edges' error also passes into the formation energies of charged states, and of those with a shallow or localised carrier."]}, "run_times": {"this_property": ["Our DFT code, r²SCAN single point, 2 runs (8 atoms): 6 s (54 k-points) and 8 s (256 k-points) on 4 vCPUs (AMD EPYC).", "Our DFT code, r²SCAN single point with band energies, 2 runs (8 atoms, 54 k-points): 5 s (bands at 4 k-points) and 8 s (bands at 19 k-points) on 4 vCPUs (AMD EPYC).", "Our DFT code, HSE06 single point (8 atoms, 54 k-points): 18 s on 16 vCPUs (AMD EPYC).", "Our DFT code, r²SCAN single point with band energies (8 atoms, 5×5×5 k-mesh, bands at 4 k-points): 9 s on 4 vCPUs (AMD EPYC).", "Our DFT code, r²SCAN DFPT Γ-point phonons, permittivity and Born charges with their ground state (8 atoms, 5×5×5 k-mesh, further k-points of its own for the field's response): 93 s on 4 vCPUs (Intel Xeon Platinum 8124M).", "pydefect, finite-size charge corrections, 38 runs: 2 to 3 s each on 4 vCPUs, summing to 80 s.", "Its runs, timed or not, include those on the perfect crystal, and any on an element, but not those behind its hull of competing phases."]}}